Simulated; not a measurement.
{"formula": "SrCu2Sb2", "space_group": "P4/nmm", "property": "plasma frequency and Fermi velocity", "method": {"name": "r²SCAN", "program": "The DFT code and BoltzTraP2 26.3.1", "known_error": "In our tests on 28 metals, its plasma frequencies missed the measured ones by 13% in the median and were mostly too high, most of all in the magnets Fe and FeSn, at 1.7 and 2.6 times the measured."}, "notes": ["BoltzTraP2 interpolated the bands from 5062 irreducible k-points. The sums over the Fermi surface are at 300 K, without spin–orbit coupling. The plasma frequency is Drude's, unscreened. All electrons are taken to have one mean free path λ, which isn't calculated. Correlations that make electrons heavier are left out."], "caution": "The crystal's structure or ground state is in some doubt; see the notes after the results.", "values": {"plasma_frequency_eV": 4.73, "rms_fermi_velocity_1e5_m_per_s": 8.1, "resistivity_times_mean_free_path_1e-16_ohm_m2": 19.4, "lowest_plasma_frequency_eV": 2.47, "highest_plasma_frequency_eV": 5.52, "resistivity_times_mean_free_path_along_best_axis_1e-16_ohm_m2": 14.7, "resistivity_times_mean_free_path_along_worst_axis_1e-16_ohm_m2": 52.4}, "structure": {"origin_choice": 2, "cell": {"a": 4.555, "c": 10.802}, "sites": [["Sr", "2c", 0.25, 0.25, 0.237], ["Cu", "2a", 0.75, 0.25, 0], ["Cu", "2c", 0.25, 0.25, 0.6328], ["Sb", "2b", 0.75, 0.25, 0.5], ["Sb", "2c", 0.25, 0.25, 0.8706]], "relaxed_in": "r²SCAN", "starting_structure": "a calculated one from the Alexandria database"}, "ground_state": {"method": "r²SCAN", "program": "dft", "energy_above_hull_meV_per_atom": 0, "magnetic_order": "none"}, "notes_on_the_results": {"notes": ["The plasma frequency is 5.52 eV in the ab plane and 2.47 along c, with a root mean square of 4.73. On their own k-mesh, these sums have 0.29 states per eV and atom at the Fermi level.", "The resistivity times λ is 14.7 × 10⁻¹⁶ Ω m² in the ab plane and 52.4 along c, with a harmonic mean of 19.4.", "The remaining notes are on the crystal's structure and ground state.", "The crystal's relaxation began in space group P2_1/m with 10 atoms in the primitive cell, and ended within 0.03 Å of the higher symmetry of space group P4/nmm.", "Learned potentials relaxed some other structures of this formula and put them higher, and DFT didn't calculate them, so one may still be lower."]}, "run_times": {"this_property": ["r²SCAN single point with band energies, 14 runs (10 atoms, 196 k-points): from 11 s (bands at 267 k-points) to 58 s (bands at 929 k-points) on 16 vCPUs, summing to 6.6 min.", "BoltzTraP2, band interpolation and Boltzmann transport, 4 runs (10 atoms, 6 bands): from 6 s (267 irreducible k-points) to 16 s (1,859 irreducible k-points) on 4 vCPUs (AMD EPYC), summing to 39 s.", "BoltzTraP2, band interpolation and Boltzmann transport (10 atoms, 6 bands, 5,062 irreducible k-points): 63 s on 32 vCPUs (AMD EPYC).", "Together these used 2.4 vCPU-hours."]}}